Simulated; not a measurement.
{"formula": "Cs3Sb2I9", "space_group": "P-3m1", "property": "relaxed structure and ground state", "method": {"name": "PBE0", "program": "dft", "in_general": "The crystal is relaxed with density functional theory in a plane-wave PAW code, using PBE0, a hybrid functional with a quarter of exact exchange, with spin. DFT starts from a learned potential's guess (PET-MAD or PET-OMat) where that lies near the starting structure, and from the starting structure too where the guess goes far. A few collinear magnetic orders are tried wherever a moment survives, and the relaxation keeps the starting symmetry unless such an order lowers it. All this is at 0 K, for perfectly ordered crystals, without zero-point energy, spin–orbit coupling, a Hubbard U or long-range dispersion forces. Here r²SCAN relaxes each crystal first and searches its magnetic orders. PBE0 then relaxes it again on a coarser k-mesh, and its energy is corrected to the usual mesh by the change that r²SCAN shows between the two. In HSE06, where we tested it, that leaves an error of about 2 meV per atom in an insulator, and up to 20 in a metal. Where both functionals give a crystal no moments and a gap of over 0.15 eV, and r²SCAN shows that the coarser mesh displaces its structure, that is corrected in the same way.", "caveats": ["Spin–orbit coupling, which is left out, may narrow this gap. In our tests on 207 iodides, pooled over methods from PBE and r²SCAN to hybrids and G₀W₀, it took 0.2 eV off the gap in the median, and up to 0.5."]}, "structure": {"cell": {"a": 8.617, "c": 10.557}, "sites": [["Cs", "1a", 0, 0, 0], ["Cs", "2d", "1/3", "2/3", 0.3204], ["Sb", "2d", "1/3", "2/3", 0.8133], ["I", "3e", 0.5, 0, 0], ["I", "6i", 0.1717, 0.8283, 0.6656]], "relaxed_in": "PBE0", "starting_structure": "a measured one from the Crystallography Open Database", "before_relaxation": {"space_group": "P-3m1", "cell": {"a": 8.435, "c": 10.39}, "sites": [["Cs", "1a", 0, 0, 0], ["Cs", "2d", "1/3", "2/3", 0.3257], ["Sb", "2d", "1/3", "2/3", 0.8096], ["I", "3e", 0.5, 0, 0], ["I", "6i", 0.1677, 0.8323, 0.6608]]}}, "values": {"volume_Å3_per_atom": 48.49, "density_g_per_cm3": 4.36, "formation_energy_eV_per_atom": -1.003, "band_gap_eV": 2.65, "least_direct_gap_eV": 2.65, "magnetic_order": "none"}, "measured": ["Measured at an unlisted temperature: a = 8.435 Å and c = 10.390 Å (Zhurnal Strukturnoi Khimii 40, 705, 1999; COD 1520793). The relaxed volume is 6.0% larger. In the measured cell, the relaxed fractional coordinates put every atom within 0.08 Å of its measured place."], "notes_on_the_results": {"notes": ["Relaxed Cs₃Sb₂I₉: space group P-3m1, 14 atoms in the primitive cell, 48.49 Å³ per atom, 4.36 g/cm³", "Neighbours: Cs1 has 12 I (6 at 4.31 and 6 at 4.36 Å) [CsI₁₂ cuboctahedron]. Cs2 has 12 I (3 at 4.20, 6 at 4.31 and 3 at 4.37 Å) [CsI₁₂ cuboctahedron]. Sb has 6 I (3 at 2.87 and 3 at 3.17 Å). I1 has 2 Sb at 3.17 Å (180° apart) and 4 Cs (2 at 4.20 and 2 at 4.31 Å). I2 has 1 Sb at 2.87 Å and 4 Cs (2 at 4.31, 1 at 4.36 and 1 at 4.37 Å).", "Formation energy: −1.003 eV per atom, from bcc Cs (space group Im-3m), rhombohedral Sb (space group R-3m) and solid I₂ (space group Cmce).", "Magnetism: no moments.", "r²SCAN had relaxed the crystal to 47.51 Å³ per atom.", "Band gap (PBE0): 2.65 eV, direct, at Γ. Spin–orbit coupling, which is left out, may narrow this gap. In our tests on 207 iodides, pooled over methods from PBE and r²SCAN to hybrids and G₀W₀, it took 0.2 eV off the gap in the median, and up to 0.5. On this structure r²SCAN's gap is 1.74 eV, and direct."]}, "run_times": {"this_calculation": ["r²SCAN single point, 3 runs (14 atoms): from 12 s (18 k-points, spin-polarised) to 37 s (9 k-points) on 4 vCPUs, summing to 68 s.", "r²SCAN relaxation (14 atoms, 18 k-points, 7 steps): 35 s on 4 vCPUs (Intel Xeon 6975P-C).", "r²SCAN relaxation (14 atoms, 72 k-points, 2 steps): 13 s on 16 vCPUs (Intel Xeon).", "PBE0 relaxation (14 atoms, 9 k-points, 7 steps): 2.5 min on 16 vCPUs (Intel Xeon).", "r²SCAN single point with band energies (14 atoms, 18 k-points, bands at 35 k-points): 11 s on 16 vCPUs (Intel Xeon).", "r²SCAN single point with band energies, 2 runs (14 atoms, 18 k-points): 20 s (bands at 21 k-points) and 83 s (bands at 9 k-points) on 4 vCPUs.", "PBE0 single point with band energies (14 atoms, 18 k-points, bands at 1 k-point): 31 s on 32 vCPUs (AMD EPYC).", "Together these used 76 vCPU-minutes."]}}